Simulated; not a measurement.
{"formula": "Ba2YCu3O7", "space_group": "Pmmm", "property": "a calculation that gave no result", "of": "the optical frequencies, with the atoms that move in each", "method": {"name": "lattice dynamics at Γ, starting from the crystal as relaxed in vdW-DF3-opt2", "program": "VASP 6.6.1", "in_general": "The harmonic frequencies at the zone centre of the primitive cell are calculated in the ground state's own method and magnetic order, for a metal or an insulator. They leave out the longitudinal shift, anharmonicity and the rest of the zone, so they can't show that a crystal is stable. Against 15 or more crystals' measurements, r²SCAN's and HSE06's highest frequency was typically 2 or 3% off, more if soft. Our DFT code gives the force constants, or VASP the forces on displaced atoms, from which our own scripts take them. The scripts impose the crystal's symmetry and the acoustic sum rule, and find the modes."}, "notes": ["Its times may leave out other runs that it had begun."], "structure": {"cell": {"a": 3.806, "b": 3.895, "c": 11.593}, "sites": [["Ba", "2q", 0, 0, 0.3187], ["Y", "1a", 0, 0, 0], ["Cu", "1h", 0.5, 0.5, 0.5], ["Cu", "2t", 0.5, 0.5, 0.1478], ["O", "1d", 0.5, 0, 0.5], ["O", "2r", 0, 0.5, 0.1213], ["O", "2s", 0.5, 0, 0.1229], ["O", "2t", 0.5, 0.5, 0.3385]], "relaxed_in": "vdW-DF3-opt2", "starting_structure": "a measured one from the Crystallography Open Database"}, "notes_on_the_results": {"notes": ["VASP's energy converged, but its forces still moved by over 0.0005 eV/Å between restarts, which our script counted as an unconverged SCF. That test of ours is probably too strict here."]}, "run_times": {"this_calculation": ["VASP, vdW-DF3-opt2 forces in one displaced cell for Γ phonons, 2 runs (13 atoms, 486 k-points): 6.0 to 8.5 min each on 16 vCPUs (AMD EPYC).", "VASP, vdW-DF3-opt2 forces in one displaced cell for Γ phonons, with its SCF unconverged (13 atoms, 486 k-points): 11 min on 16 vCPUs (AMD EPYC).", "Together these used 6.9 vCPU-hours."]}}